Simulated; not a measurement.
{"formula": "TeO2", "space_group": "Fdd2", "property": "infrared spectrum", "method": {"name": "r²SCAN, from the harmonic vibrations at Γ and the Born charges", "program": "dft", "known_error": "In our tests of r²SCAN on 200 measured infrared and Raman lines of 41 crystals, half of the frequencies were within 1.6% and nine in ten within 7%, soft ones worst, but no intensity was compared with a measurement."}, "notes": ["By symmetry, the optical modes are 4A2, seen in Raman spectra alone; and 3A1 + 4B1 + 4B2, seen in both Raman and infrared spectra.", "Only a few kinds of bond are examined in naming a mode's motion, so it may also stretch others.", "The lines are at their harmonic, transverse frequencies. Stability away from Γ wasn't calculated. Intensities are areas, averaged over directions and for a mole of the formula as it's written. A relative one has the largest as 100, and is null where symmetry forbids the line. Brackets give the direction of the field that is absorbed. Only the main shares of the kinetic energy are given.", "The values leave out spin–orbit coupling.", "The remaining notes are on the crystal's structure and ground state.", "The gap in r²SCAN is typically 20 to 30% too narrow, by our tests."], "structure": {"cell": {"a": 8.207, "b": 10.389, "c": 4.496}, "sites": [["Te", "8a", 0, 0, 0], ["O", "16b", 0.1015, 0.1879, 0.9641]], "relaxed_in": "r²SCAN", "starting_structure": "a calculated one from the Alexandria database"}, "values": {"infrared_active_lines": 11, "strongest_line_cm-1": 270, "its_intensity_km_per_mol": 1300, "total_intensity_km_per_mol": 3139, "highest_polar_longitudinal_frequency_cm-1": 749, "lines": [{"frequency_cm-1": 142, "symmetry": "B2 (∥ b)", "relative_intensity": 4, "raman_active": true, "kinetic_energy": "Te 62%, O 38%"}, {"frequency_cm-1": 151, "symmetry": "A2", "relative_intensity": null, "raman_active": true, "kinetic_energy": "Te 80%, O 20%"}, {"frequency_cm-1": 162, "symmetry": "B1 (∥ a)", "relative_intensity": 0, "raman_active": true, "kinetic_energy": "Te 67%, O 33%"}, {"frequency_cm-1": 197, "symmetry": "B1 (∥ a)", "relative_intensity": 38, "raman_active": true, "kinetic_energy": "O 64%, Te 36%"}, {"frequency_cm-1": 215, "symmetry": "B2 (∥ b)", "relative_intensity": 0, "raman_active": true, "kinetic_energy": "O 68%, Te 32%"}, {"frequency_cm-1": 235, "symmetry": "A1 (∥ c)", "relative_intensity": 0, "raman_active": true, "kinetic_energy": "O 98%"}, {"frequency_cm-1": 270, "symmetry": "B2 (∥ b)", "relative_intensity": 100, "raman_active": true, "kinetic_energy": "O 83%, Te 17%", "motion": "stretches Te–O"}, {"frequency_cm-1": 309, "symmetry": "A2", "relative_intensity": null, "raman_active": true, "kinetic_energy": "O 86%"}, {"frequency_cm-1": 345, "symmetry": "B1 (∥ a)", "relative_intensity": 0, "raman_active": true, "kinetic_energy": "O 96%"}, {"frequency_cm-1": 452, "symmetry": "A1 (∥ c)", "relative_intensity": 4, "raman_active": true, "kinetic_energy": "O 90%"}, {"frequency_cm-1": 467, "symmetry": "A2", "relative_intensity": null, "raman_active": true, "kinetic_energy": "O 99%"}, {"frequency_cm-1": 611, "symmetry": "B1 (∥ a)", "relative_intensity": 50, "raman_active": true, "kinetic_energy": "O 87%", "motion": "stretches Te–O"}, {"frequency_cm-1": 633, "symmetry": "A1 (∥ c)", "relative_intensity": 22, "raman_active": true, "kinetic_energy": "O 92%", "motion": "stretches Te–O"}, {"frequency_cm-1": 637, "symmetry": "B2 (∥ b)", "relative_intensity": 23, "raman_active": true, "kinetic_energy": "O 92%", "motion": "stretches Te–O"}, {"frequency_cm-1": 757, "symmetry": "A2", "relative_intensity": null, "raman_active": true, "kinetic_energy": "O 94%", "motion": "stretches Te–O"}]}, "ground_state": {"method": "r²SCAN", "program": "dft", "energy_above_hull_meV_per_atom": 15, "magnetic_order": "none"}, "notes_on_the_results": {"notes": ["The Born charges, as means over directions and each element's atoms, are 4.49 for Te and −2.24 for O. A line's dipole needn't follow from the mean Born charges, since their principal values run from 2.72 to 6.56 for Te and from −4.27 to −0.97 for O.", "The remaining notes are on the crystal's structure and ground state.", "The crystal lies 15 meV per atom above another structure of this formula, a measured one (COD 1520934) in space group P2_12_12_1.", "Another structure of this formula, a measured one (COD 1530871) in space group P4_32_12, lies 14 meV per atom below the crystal."]}, "run_times": {"this_property": ["r²SCAN DFPT Γ-point phonons, permittivity and Born charges with their ground state (6 atoms, 5×5×5 k-mesh, further k-points of its own for the field's response): 11 s on 16 vCPUs (AMD EPYC)."]}}